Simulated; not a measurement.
{"formula": "HfPt4Cu3", "space_group": "I4/mmm", "property": "orbital make-up of the electronic states", "method": {"name": "r²SCAN, with Löwdin's projections of the states", "program": "our DFT code", "known_error": "In our tests on 61 crystals, our DFT code and VASP agreed within 0.05 eV on a centre and 1 point on a share nine times in ten, but another choice of orbitals often changes a share by 10 to 60% of itself, and typically moves a centre by 0.1 eV, or by 0.3 for an early metal's d and 0.7 for a metal's p."}, "notes": ["Our DFT code projects the states on free atoms' orbitals, made orthogonal by Löwdin's method, and our own script averages over energy, so counts and shares are approximate.", "A shell's centre is the mean energy of the middle 80% of its filled states, over all its element's atoms, and its marks are the means around their 10% and 90% points. Its count includes its share of the bonds, so a formally empty shell has one too.", "Energies are from the Fermi level, and states are counted down to −12 eV, or −17 for Hf 5d. A shell may have gaps between its marks, so its centre is a mean and needn't be a level. Weight in a distant band can pull a mark far out, and the centre too.", "Densities of states are of both spins, and are converged to about 5%, except beside narrow peaks and in dips. Those at the Fermi level are averaged over about 0.1 eV, so beside a steep edge they take in its tail.", "The rest of the states lies in shells that aren't named, such as most elements' outer s, or in no orbital, as between the atoms. Most metals' empty p shells aren't projected on, so their neighbours' counts and shares take in part of that weight.", "These states are calculated without spin–orbit coupling, which would split Hf 5d and Pt 5d."], "structure": {"cell": {"a": 3.991, "c": 14.529}, "sites": [["Hf", "2a", 0, 0, 0], ["Pt", "8g", 0, 0.5, 0.1291], ["Cu", "2b", 0, 0, 0.5], ["Cu", "4e", 0, 0, 0.2527]], "relaxed_in": "r²SCAN", "starting_structure": "a calculated one from the Alexandria database"}, "values": {"filled_shells": {"Hf 5d": {"electrons_per_atom": 2.9, "centre_eV": -3.88, "lower_mark_eV": -6.2, "upper_mark_eV": -1.1}, "Pt 5d": {"electrons_per_atom": 9.0, "centre_eV": -3.53, "lower_mark_eV": -5.7, "upper_mark_eV": -1.2}, "Cu 3d": {"electrons_per_atom": 9.7, "centre_eV": -2.59, "lower_mark_eV": -4.5, "upper_mark_eV": -1.2}}, "states_at_the_fermi_level_per_eV_per_atom": 0.4, "mean_states_per_eV_per_atom_in_ranges_from_the_fermi_level": {"−1.5 to 0 eV": 0.9, "−0.3 to 0 eV": 0.39, "0 to 0.3 eV": 0.41, "0 to 1.5 eV": 0.26}, "shares_at_the_fermi_level_percent": {"Pt 5d": 36, "Cu 3d": 17, "Hf 5d": 13, "the rest": 34}, "states_at_the_fermi_level_per_eV_per_atom_of_its_element": {"Hf 5d": 0.42, "Pt 5d": 0.29, "Cu 3d": 0.18}}, "ground_state": {"method": "r²SCAN", "program": "our DFT code", "energy_above_hull_meV_per_atom": 69, "magnetic_order": "none"}, "notes_on_the_results": {"notes": ["Within 1.5 eV of the Fermi level the density of states, per eV and atom and averaged over about 0.1 eV, is highest (1.96) at −1.00 eV. Within 1.5 eV of the Fermi level it is lowest (0.16) at +1.00 eV."]}, "run_times": {"this_property": ["Our DFT code, r²SCAN single point with density of states (8 atoms, 9×9×9 k-mesh, 17×17×17 k-mesh for the density of states): 17 s on 16 vCPUs (AMD EPYC)."]}}